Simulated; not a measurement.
{"molecule": "WF5(NEt2)", "what": "How (diethylamido)pentafluorotungsten ionises, takes up an electron and breaks into ions, in the gas", "formula": "C4H10F5NW", "ligands": {"NEt2": "diethylamido"}, "about": "Each species is calculated as one molecule in vacuum, in its lowest form found. Molecules are chosen to fill series, and some have never been made.", "series": ["The ions of WF5X, in the gas", "Ions by the loss of F from WF5X, in the gas", "Ions by the loss of X from WF5X, in the gas"], "method": {"program": "PySCF 2.15.1, with density fitting. Our own code converges most of its orbitals, by direct minimisation, moves the atoms, and does some of its sums in a faster order.", "structures": "Relaxed in ωB97X-D3(BJ) and def2-TZVP (def2-SVP on C and H past 12 atoms), with core potentials beyond Kr, and with diffuse s and p functions for an anion. Differences of its forces gave the harmonic vibrations. Hirshfeld's charges and spins rest on spherical, spin-restricted Hartree–Fock atoms in their ground configurations, with fractional fillings.", "search": "A neutral's shapes, conformers and spins were searched with the learned potential OrbMol-v2, and then with DFT. Each ion was relaxed in its likely spins, first in def2-SVP, from the neutral's structure, from forms that the potential proposed and, with up to 8 atoms, from stretched and bent ones. It's the lowest form that any start reached, even if its bonds changed. Other isomers weren't searched for, and may lie lower.", "energies": "Differences of single points on those structures, with all electrons and scalar relativity (X2C), in x2c-TZVPPall with diffuse s, p and d functions (on H, x2c-TZVPall with a diffuse s). Each electronic state is the lowest found in ωB97X-D3(BJ), and the other methods start from it. Open shells are unrestricted, and so is a singlet where that was found to lower it. The main method is ωB97M-V, whose VV10 term is added after convergence, and B2GP-PLYP is a double hybrid. Each species has the spin that is lowest in ωB97M-V, unless all three other functionals put another lower. PBE0, and r²SCAN more so, tend to spread a hole or an extra electron too widely, which makes such ions too stable. An anion counts only if it holds its electron, in ωB97M-V and at its own structure, since the energy of one that doesn't depends on the basis.", "shared_terms": "Every method's value includes the same spin–orbit shift, from two-component X2C with Boettger's screening, in a split-valence basis, with 30% exact and 70% non-collinear Slater exchange, whose spin part is scaled where a transition metal's spin would otherwise change. In tests that scaling itself lowered a state by up to 0.14 eV (2% of an ionisation energy), and which states had it isn't recorded. The shift can also miss much of a degenerate level's lowering, which matters most in small radicals of heavy metals. Adiabatic values and thresholds are for 0 K, with the same unscaled zero-point energies. Vertical ones have none. An affinity is positive where the anion lies below the neutral.", "neutrals_whose_search_was_refined_in_PBE0-D3(BJ)_in_dft": ["WF5(NEt2)", "WF5", "NEt2"]}, "checks_against_measurements": ["On 24 measured vertical ionisation energies of transition metals' compounds (d⁰ and d¹⁰ halides and oxides, metallocenes and two carbonyls), ωB97M-V is off by a mean of 0.22 eV (2.3%), which passes the limit of 5% that was set beforehand, as do its trends. It had no case like this one, so this counts as unchecked.", "On 23 measured adiabatic ionisation energies of transition metals' compounds (small oxides, carbonyls, Cp compounds and three monofluorides), ωB97M-V is off by a mean of 0.22 eV (2.9%), which passes the limit of 5% that was set beforehand, as do its trends. It had no case like this one, so this counts as unchecked.", "On 36 measured adiabatic electron affinities of transition metals' compounds (mostly oxides and carbonyls, with only two halides), ωB97M-V is off by a mean of 0.20 eV (9.8%), which passes the limit of 12% that was set beforehand, as do its trends. It had no case like this one, so this counts as unchecked.", "On 14 measured vertical detachment energies (two thirds of them of metal halides' closed-shell anions), ωB97M-V is off by a mean of 0.13 eV (2.7%), but that is too few to judge. It gave no value for 1 more. Its mean signed error is -2.0%, and its largest is 0.22 eV. Its differences between related molecules are 17% off, and 5 of the 5 that are clearly not zero have the right sign. The other methods' mean errors are PBE0-D3(BJ) 11.1% on 14, r²SCAN-D4 15.0% on 14, B2GP-PLYP-D3(BJ) 5.4% on 14, CCSD(T) 1.2% on 14.", "On 16 measured thresholds of dissociative ionisation (of halomethanes, three hydrides and three carbonyls), ωB97M-V is off by a mean of 0.25 eV (2.1%), which passes the limit of 3% that was set beforehand, as do its trends. It had no case like this one, so this counts as unchecked.", "Vertical affinities and the other thresholds have no check of their own."], "check_of_the_search": "120 of these molecules, of up to 25 atoms, were drawn at random and calculated again from other starts, with twice the search. Of 63 main-group ones, 59 kept their ionisation energies and adiabatic affinity within 0.05 eV (about 0.5% of an ionisation energy), and in 1 a value changed by over 0.2 eV or only one search found the ion. Of 57 with a transition metal, 54 kept their ionisation energies and adiabatic affinity within 0.05 eV (about 0.5% of an ionisation energy), and in none a value changed by over 0.2 eV or only one search found the ion.", "check_in_a_second_code": "Psi4 1.11 repeated ωB97M-V's single points for 56 small molecules drawn at random, from its own first guess and with no search for the electronic state. Of 99 adiabatic ionisation energies and affinities, 88 agree within 0.02 eV (about 0.2% of an ionisation energy, or 1% of an affinity), and 9 differ by over 0.1 eV. In 8 of those Psi4's total energies are the higher, as they would be if it stopped in a higher state. The median difference is 0.3 meV. ", "ionisation": {"vertical_ionisation_energy": {"eV": {"ωB97M-V": 9.92, "PBE0-D3(BJ)": 9.79, "r²SCAN-D4": 9.58, "B2GP-PLYP-D3(BJ)": 10.03}, "agreement": "They agree on its sign, and span 0.45 eV (5% of ωB97M-V's).", "of_which_eV": {"spin–orbit": 0.0}}, "adiabatic_ionisation_energy": {"eV": {"ωB97M-V": 8.99, "PBE0-D3(BJ)": 8.89, "r²SCAN-D4": 8.77, "B2GP-PLYP-D3(BJ)": 9.13}, "agreement": "They agree on its sign, and span 0.36 eV (4% of ωB97M-V's).", "of_which_eV": {"zero-point": -0.01, "spin–orbit": 0.0}}, "the_ion's_relaxation_from_the_neutral's_structure_in_ωB97M-V_eV": -0.92, "the_orbital_that_is_emptied_in_ωB97M-V": {"percent_on": {"N 2p": 52, "W 5d": 14, "C 2p": 13, "F 2p": 12, "H 1s": 6}, "rms_radius_Å": 1.8, "without_that_electron_it_is_a": "doublet"}}, "attachment": {"vertical_electron_affinity": {"eV": {"ωB97M-V": 2.29, "PBE0-D3(BJ)": 2.08, "r²SCAN-D4": 1.77, "B2GP-PLYP-D3(BJ)": 1.99}, "agreement": "They agree on its sign, and span 0.52 eV (23% of ωB97M-V's).", "of_which_eV": {"spin–orbit": 0.06}}, "adiabatic_electron_affinity": {"eV": {"ωB97M-V": 2.68, "PBE0-D3(BJ)": 2.44, "r²SCAN-D4": 2.18, "B2GP-PLYP-D3(BJ)": 2.41}, "agreement": "They agree on its sign, and span 0.50 eV (19% of ωB97M-V's).", "of_which_eV": {"zero-point": 0.07, "spin–orbit": 0.04}}, "anion's_vertical_detachment_energy": {"eV": {"ωB97M-V": 3.11, "PBE0-D3(BJ)": 2.86, "r²SCAN-D4": 2.51, "B2GP-PLYP-D3(BJ)": 2.74}, "agreement": "They agree on its sign, and span 0.60 eV (19% of ωB97M-V's).", "of_which_eV": {"spin–orbit": 0.06}}, "the_ion's_relaxation_from_the_neutral's_structure_in_ωB97M-V_eV": -0.34, "the_extra_electron's_orbital_in_the_relaxed_anion_in_ωB97M-V": {"percent_on": {"W 5d": 70, "F 2p": 21, "beyond the free atoms' filled and partly filled shells": 6}, "rms_radius_Å": 1.4, "without_that_electron_it_is_a": "singlet"}}, "breaking": {"a_threshold_is": "The least energy that an electron has to bring, for two parts at rest in their lowest forms. An ion can appear later than that, since no barrier or rate of breaking is calculated, and attachment happens only at the molecule's resonances, which aren't calculated either. A negative threshold means that the step gives out energy. To break a bond into neutrals or an ion pair, an electron usually has to excite the molecule first, which can take several eV more than the energy given. Only the breaks that are listed were calculated, and another, such as one within a ligand or the loss of H2 or HX, may need less.", "breaks": [{"parts": [{"species": "WF4(NEt2)", "name": "(diethylamido)tetrafluorotungsten", "spins": {"WF4(NEt2)": "doublet", "WF4(NEt2)⁺": "singlet", "WF4(NEt2)⁻": "triplet"}, "in_ωB97M-V_eV": {"adiabatic ionisation energy": 7.7, "adiabatic electron affinity": 1.5}}, {"species": "F", "name": "fluorine atom", "spins": {"F": "doublet", "F⁺": "triplet", "F⁻": "singlet"}, "in_ωB97M-V_eV": {"adiabatic ionisation energy": 17.43, "adiabatic electron affinity": 3.34}}], "thresholds": [{"bond dissociation energy at 0 K": "WF5(NEt2) → WF4(NEt2) + F", "eV": {"ωB97M-V": 4.35, "PBE0-D3(BJ)": 4.39, "r²SCAN-D4": 4.83, "B2GP-PLYP-D3(BJ)": 4.52}, "agreement": "They agree on its sign, and span 0.48 eV (11% of ωB97M-V's).", "of_which_eV": {"zero-point": -0.08, "spin–orbit": -0.05}}, {"dissociative ionisation": "e⁻ + WF5(NEt2) → WF4(NEt2)⁺ + F + 2 e⁻", "eV": {"ωB97M-V": 12.05, "PBE0-D3(BJ)": 11.89, "r²SCAN-D4": 12.07, "B2GP-PLYP-D3(BJ)": 11.98}, "agreement": "They agree on its sign, and span 0.18 eV (1% of ωB97M-V's).", "of_which_eV": {"zero-point": -0.07, "spin–orbit": -0.03}, "dissociation_energy_of_WF5(NEt2)⁺_into_these_in_ωB97M-V_eV": 3.06}, {"dissociative ionisation": "e⁻ + WF5(NEt2) → WF4(NEt2) + F⁺ + 2 e⁻", "eV": {"ωB97M-V": 21.78, "PBE0-D3(BJ)": 21.83, "r²SCAN-D4": 22.36, "B2GP-PLYP-D3(BJ)": 21.89}, "agreement": "They agree on its sign, and span 0.58 eV (3% of ωB97M-V's).", "of_which_eV": {"zero-point": -0.08, "spin–orbit": -0.04}, "dissociation_energy_of_WF5(NEt2)⁺_into_these_in_ωB97M-V_eV": 12.79}, {"dissociative attachment": "e⁻ + WF5(NEt2) → WF4(NEt2)⁻ + F", "eV": {"ωB97M-V": 2.85, "PBE0-D3(BJ)": 3.09, "r²SCAN-D4": 3.73, "B2GP-PLYP-D3(BJ)": 3.22}, "agreement": "They agree on its sign, and span 0.88 eV (31% of ωB97M-V's).", "of_which_eV": {"zero-point": -0.16, "spin–orbit": -0.04}, "dissociation_energy_of_WF5(NEt2)⁻_into_these_in_ωB97M-V_eV": 5.53}, {"dissociative attachment": "e⁻ + WF5(NEt2) → WF4(NEt2) + F⁻", "eV": {"ωB97M-V": 1.01, "PBE0-D3(BJ)": 1.18, "r²SCAN-D4": 1.55, "B2GP-PLYP-D3(BJ)": 1.17}, "agreement": "They agree on its sign, and span 0.54 eV (53% of ωB97M-V's).", "of_which_eV": {"zero-point": -0.08, "spin–orbit": -0.04}, "dissociation_energy_of_WF5(NEt2)⁻_into_these_in_ωB97M-V_eV": 3.69}, {"ion pair": "e⁻ + WF5(NEt2) → WF4(NEt2)⁺ + F⁻ + e⁻", "eV": {"ωB97M-V": 8.71, "PBE0-D3(BJ)": 8.67, "r²SCAN-D4": 8.79, "B2GP-PLYP-D3(BJ)": 8.63}, "agreement": "They agree on its sign, and span 0.16 eV (2% of ωB97M-V's).", "of_which_eV": {"zero-point": -0.07, "spin–orbit": -0.03}}]}, {"parts": [{"species": "WF5", "name": "tungsten pentafluoride", "spins": {"WF5": "doublet", "WF5⁺": "singlet", "WF5⁻": "triplet"}, "in_ωB97M-V_eV": {"adiabatic ionisation energy": 9.18, "adiabatic electron affinity": 2.35}}, {"species": "NEt2", "name": "diethylaminyl radical", "spins": {"NEt2": "doublet", "NEt2⁺": "singlet", "NEt2⁻": "singlet"}, "in_ωB97M-V_eV": {"adiabatic ionisation energy, to NEt2⁺ (rearranged)": 5.09, "adiabatic electron affinity": 0.66}, "notes": ["NEt2⁺ has 1 stretched or broken C–H bond (1.97 Å) and 1 new N–H contact at a bonding distance (1.02 Å).", "In the search's def2-SVP, the lowest form with the neutral's bonds is a triplet 3.6 eV higher, which may not be a minimum."]}], "thresholds": [{"bond dissociation energy at 0 K": "WF5(NEt2) → WF5 + NEt2", "eV": {"ωB97M-V": 2.97, "PBE0-D3(BJ)": 3.06, "r²SCAN-D4": 3.27, "B2GP-PLYP-D3(BJ)": 3.4}, "agreement": "They agree on its sign, and span 0.43 eV (14% of ωB97M-V's).", "of_which_eV": {"zero-point": -0.19, "spin–orbit": -0.11}}, {"dissociative ionisation": "e⁻ + WF5(NEt2) → WF5⁺ + NEt2 + 2 e⁻", "eV": {"ωB97M-V": 12.15, "PBE0-D3(BJ)": 12.06, "r²SCAN-D4": 11.97, "B2GP-PLYP-D3(BJ)": 12.39}, "agreement": "They agree on its sign, and span 0.42 eV (3% of ωB97M-V's).", "of_which_eV": {"zero-point": -0.13, "spin–orbit": -0.03}, "dissociation_energy_of_WF5(NEt2)⁺_into_these_in_ωB97M-V_eV": 3.17}, {"dissociative ionisation": "e⁻ + WF5(NEt2) → WF5 + NEt2⁺ (rearranged) + 2 e⁻", "eV": {"ωB97M-V": 8.07, "PBE0-D3(BJ)": 8.22, "r²SCAN-D4": 8.53, "B2GP-PLYP-D3(BJ)": 8.46}, "agreement": "They agree on its sign, and span 0.46 eV (6% of ωB97M-V's).", "of_which_eV": {"zero-point": -0.06, "spin–orbit": -0.11}, "dissociation_energy_of_WF5(NEt2)⁺_into_these_in_ωB97M-V_eV": -0.92}, {"dissociative attachment": "e⁻ + WF5(NEt2) → WF5⁻ + NEt2", "eV": {"ωB97M-V": 0.63, "PBE0-D3(BJ)": 0.81, "r²SCAN-D4": 1.14, "B2GP-PLYP-D3(BJ)": 1.12}, "agreement": "They agree on its sign, and span 0.51 eV (81% of ωB97M-V's).", "of_which_eV": {"zero-point": -0.22, "spin–orbit": -0.05}, "dissociation_energy_of_WF5(NEt2)⁻_into_these_in_ωB97M-V_eV": 3.3}, {"dissociative attachment": "e⁻ + WF5(NEt2) → WF5 + NEt2⁻", "eV": {"ωB97M-V": 2.31, "PBE0-D3(BJ)": 2.48, "r²SCAN-D4": 2.67, "B2GP-PLYP-D3(BJ)": 2.73}, "agreement": "They agree on its sign, and span 0.42 eV (18% of ωB97M-V's).", "of_which_eV": {"zero-point": -0.27, "spin–orbit": -0.11}, "dissociation_energy_of_WF5(NEt2)⁻_into_these_in_ωB97M-V_eV": 4.99}, {"ion pair": "e⁻ + WF5(NEt2) → WF5⁻ + NEt2⁺ (rearranged) + e⁻", "eV": {"ωB97M-V": 5.72, "PBE0-D3(BJ)": 5.98, "r²SCAN-D4": 6.4, "B2GP-PLYP-D3(BJ)": 6.19}, "agreement": "They agree on its sign, and span 0.68 eV (12% of ωB97M-V's).", "of_which_eV": {"zero-point": -0.09, "spin–orbit": -0.05}}]}], "notes": ["In ωB97M-V the lowest dissociative ionisation here is e⁻ + WF5(NEt2) → WF5 + NEt2⁺ (rearranged) + 2 e⁻, at 8.07 eV. It's the lowest in the other methods too.", "Of the thresholds given, the lowest whose ion keeps its own bonds is e⁻ + WF5(NEt2) → WF4(NEt2)⁺ + F + 2 e⁻, at 12.05 eV.", "In ωB97M-V the form found of WF5(NEt2)⁺ lies 0.92 eV above WF5 and NEt2⁺ (rearranged), so it's at best metastable, and a loose complex of those would be lower.", "In ωB97M-V the lowest dissociative attachment here is e⁻ + WF5(NEt2) → WF5⁻ + NEt2, at 0.63 eV. It's the lowest in the other methods too."]}, "structures": [{"species": "WF5(NEt2)", "spin": "singlet", "in_ωB97X-D3(BJ)": {"parts": [{"part": "W", "count": 1, "Hirshfeld_charge_e": 0.89}, {"part": "F", "count": 4, "distances_Å": {"W–F": 1.857}, "Hirshfeld_charge_e": -0.18}, {"part": "F", "count": 1, "distances_Å": {"W–F": 1.882}, "Hirshfeld_charge_e": -0.23}, {"part": "NEt2", "count": 1, "distances_Å": {"W–N": 1.906}, "Hirshfeld_charge_e": 0.1}], "angles_degrees": {"F–W–F": [88, 89, 92, 176, 178], "F–W–N": [91, 92, 180]}, "zero_point_energy_eV": 4.159, "atoms_Å": "W 0.000 0.000 0.000; F -1.510 -0.271 -1.045; F 0.897 0.480 -1.556; F -0.499 1.804 0.191; F -0.930 -0.353 1.571; F 1.495 0.334 1.049; C 2.600 -2.687 0.823; C 1.079 -2.612 0.911; N 0.502 -1.829 -0.193; C 0.340 -2.565 -1.457; C -0.926 -3.417 -1.465; H 2.930 -3.164 -0.112; H 2.992 -3.283 1.662; H 3.041 -1.682 0.877; H 0.773 -2.151 1.861; H 0.631 -3.619 0.885; H 1.237 -3.189 -1.604; H 0.318 -1.839 -2.281; H -0.917 -4.166 -0.659; H -1.817 -2.785 -1.344; H -1.007 -3.952 -2.423"}}, {"species": "WF5(NEt2)⁺", "spin": "doublet", "⟨S²⟩_in_ωB97M-V": 0.75, "starts_relaxed": {"by the learned potential": 28, "by DFT": 3}, "in_ωB97X-D3(BJ)": {"parts": [{"part": "W", "count": 1, "Hirshfeld_charge_e": 1.05, "Hirshfeld_spin": 0.03}, {"part": "F", "count": 4, "distances_Å": {"W–F": 1.82}, "Hirshfeld_charge_e": -0.11, "Hirshfeld_spin": 0.01}, {"part": "F", "count": 1, "distances_Å": {"W–F": 1.807}, "Hirshfeld_charge_e": -0.09, "Hirshfeld_spin": -0.01}, {"part": "NEt2", "count": 1, "distances_Å": {"W–N": 2.148}, "Hirshfeld_charge_e": 0.51, "Hirshfeld_spin": 0.93}], "angles_degrees": {"F–W–F": [89, 90, 95, 96, 167, 170], "F–W–N": [84, 85, 180]}, "zero_point_energy_eV": 4.152, "atoms_Å": "W 0.000 0.000 0.000; F 1.221 -0.777 1.104; F -1.304 -0.417 1.200; F 0.282 1.682 0.595; F 1.247 0.043 -1.326; F -1.272 0.472 -1.213; C 1.293 -3.722 -0.118; C -0.121 -3.158 0.124; N -0.344 -1.996 -0.715; C -0.814 -2.255 -2.063; C -2.350 -2.386 -2.074; H 1.425 -4.039 -1.162; H 1.420 -4.601 0.530; H 2.069 -2.988 0.138; H -0.242 -2.870 1.177; H -0.876 -3.918 -0.131; H -0.355 -3.193 -2.414; H -0.497 -1.432 -2.719; H -2.685 -3.220 -1.440; H -2.836 -1.460 -1.740; H -2.663 -2.590 -3.108"}}, {"species": "WF5(NEt2)⁻", "spin": "doublet", "⟨S²⟩_in_ωB97M-V": 0.75, "starts_relaxed": {"by the learned potential": 28, "by DFT": 3}, "in_ωB97X-D3(BJ)": {"parts": [{"part": "W", "count": 1, "Hirshfeld_charge_e": 0.67, "Hirshfeld_spin": 0.79}, {"part": "F", "count": 4, "distances_Å": {"W–F": 1.914}, "Hirshfeld_charge_e": -0.26, "Hirshfeld_spin": 0.03}, {"part": "F", "count": 1, "distances_Å": {"W–F": 1.961}, "Hirshfeld_charge_e": -0.34, "Hirshfeld_spin": 0.05}, {"part": "NEt2", "count": 1, "distances_Å": {"W–N": 1.956}, "Hirshfeld_charge_e": -0.26, "Hirshfeld_spin": 0.03}], "angles_degrees": {"F–W–F": [88, 89, 91, 177], "F–W–N": [91, 92, 180]}, "zero_point_energy_eV": 4.093, "atoms_Å": "W 0.000 0.000 0.000; F -1.652 -0.331 -0.909; F 0.575 1.188 -1.384; F -0.853 1.528 0.886; F -0.616 -1.111 1.430; F 1.609 0.408 0.954; C 3.181 -2.162 -0.307; C 1.689 -2.477 -0.176; N 0.850 -1.523 -0.886; C 0.696 -1.790 -2.308; C -0.385 -2.834 -2.599; H 3.504 -2.179 -1.361; H 3.790 -2.899 0.246; H 3.382 -1.160 0.099; H 1.403 -2.461 0.888; H 1.487 -3.504 -0.538; H 1.662 -2.119 -2.740; H 0.437 -0.845 -2.810; H -0.151 -3.799 -2.121; H -1.351 -2.481 -2.209; H -0.483 -3.009 -3.685"}}], "run_times": ["ωB97X-D3(BJ) relaxations of a neutral species, with its vibrations, and its single points in four functionals and with spin–orbit coupling, and its ions at that structure, its Hartree–Fock orbitals and its dipole in small fields, in PySCF, 2 runs (20 to 21 atoms): 1,582 to 2,484 s each on 16 vCPUs (AMD EPYC, Intel Xeon).", "search over the ions' shapes, conformers and spins, with the learned potential OrbMol-v2, 4 runs (6 to 21 atoms): 31 to 175 s each on 4 vCPUs (AMD EPYC).", "ωB97X-D3(BJ) relaxations of a cation, with its vibrations, and its single points in four functionals and with spin–orbit coupling, in PySCF, 2 runs (20 to 21 atoms): 1,030 to 2,065 s each on 16 vCPUs (Intel Xeon).", "ωB97X-D3(BJ) relaxations of an anion, with its vibrations, and its single points in four functionals and with spin–orbit coupling, in PySCF, 2 runs (20 to 21 atoms): 2,550 to 2,577 s each on 16 vCPUs (AMD EPYC).", "search over shapes, conformers and spins, with the learned potential OrbMol-v2 (20 atoms): 72 s on 4 vCPUs (AMD EPYC).", "ωB97X-D3(BJ) relaxations of a neutral species, with its vibrations, and its single points in four functionals and with spin–orbit coupling, and its ions at that structure, its Hartree–Fock orbitals and its dipole in small fields, in PySCF, 2 runs (1 to 15 atoms): 14 to 705 s each on 4 vCPUs (AMD EPYC).", "ωB97X-D3(BJ) relaxations of a cation, with its vibrations, and its single points in four functionals and with spin–orbit coupling, in PySCF, 2 runs (1 to 15 atoms): 10 to 371 s each on 4 vCPUs (AMD EPYC).", "ωB97X-D3(BJ) relaxations of an anion, with its vibrations, and its single points in four functionals and with spin–orbit coupling, in PySCF, 2 runs (1 to 15 atoms): 13 to 432 s each on 4 vCPUs (AMD EPYC).", "ωB97X-D3(BJ) relaxations of a neutral species, with its vibrations, and its single points in four functionals and with spin–orbit coupling, and its ions at that structure, its Hartree–Fock orbitals and its dipole in small fields, in PySCF (6 atoms): 899 s on 8 vCPUs (AMD EPYC).", "ωB97X-D3(BJ) relaxations of a cation, with its vibrations, and its single points in four functionals and with spin–orbit coupling, in PySCF (6 atoms): 441 s on 8 vCPUs (AMD EPYC).", "ωB97X-D3(BJ) relaxations of an anion, with its vibrations, and its single points in four functionals and with spin–orbit coupling, in PySCF (6 atoms): 1,505 s on 8 vCPUs (AMD EPYC)."]}